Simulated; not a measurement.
{"formula": "Mg3Au2Zn4", "space_group": "C2/m", "property": "relaxed structure and formation energy", "method": {"name": "r²SCAN", "program": "our DFT code", "known_error": "On alloys and other crystals with few anions or none in our tests, it missed measured formation enthalpies by 0.05 eV per atom and volumes by 1.5% on average. Its competing phases and elements may have used any of our builds. Put on one zero, their energies agreed within 0.13 meV per atom in nine of ten, but about one magnetic run in fifty ended in another state."}, "notes": ["A learned potential took the relaxation's first steps, and DFT finished it. No distortion of lower symmetry was looked for, except any that an order of spins or orbitals brings, so the crystal may be unstable against one.", "The values with spin–orbit coupling rest on a further run, with no atom moved. All the others leave it out. In our tests on six compounds, our DFT code and VASP differed by 0.01 eV per atom on average in the coupling's effect on the formation energy.", "The hull is built from a list of measured and predicted phases of these elements, in the same method. Most of those were relaxed by a learned potential and then loosely by DFT, which in a few left the potential's cell as it was.", "In our tests the cohesive energies of 22 transition metals missed by 0.4 eV per atom on average, and a compound carries its elements' errors in proportion.", "The states at the Fermi level are averaged over about 0.1 eV.", "A label such as Mg1 counts that element's sites, in the structure's order.", "The formation energy is relative to hcp Mg, fcc Au and hcp Zn.", "Our list of phases has no other structure of this formula, so none was compared."], "structure": {"cell": {"a": 12.833, "b": 4.264, "c": 6.148, "beta": 109.34}, "sites": [["Mg", "2a", 0, 0, 0], ["Mg", "4i", 0.1417, 0, 0.511], ["Au", "4i", 0.3565, 0, 0.8209], ["Zn", "4i", 0.2539, 0, 0.1405], ["Zn", "4i", 0.465, 0, 0.2888]], "relaxed_in": "r²SCAN", "before_relaxation": {"source": "a calculated one from the Alexandria database", "space_group": "C2/m", "cell": {"a": 13.058, "b": 4.192, "c": 6.421, "beta": 110.2}, "sites": [["Mg", "2a", 0, 0, 0], ["Mg", "4i", 0.1412, 0, 0.5084], ["Au", "4i", 0.3558, 0, 0.8153], ["Zn", "4i", 0.2584, 0, 0.1413], ["Zn", "4i", 0.467, 0, 0.2921]]}}, "values": {"formation_energy_eV_per_atom": -0.272, "energy_above_hull_meV_per_atom": 67, "cohesive_energy_eV_per_atom": 2.26, "band_gap_eV": 0.0, "states_at_fermi_level_per_eV_per_atom": 0.32, "unenhanced_sommerfeld_coefficient_mJ_per_K2_per_mol_of_atoms": 0.75, "density_g_per_cm3": 7.62, "volume_Å3_per_atom": 17.64, "magnetic_order": "none", "formation_energy_with_spin_orbit_eV_per_atom": -0.285, "band_gap_with_spin_orbit_eV": 0.0, "states_at_fermi_level_with_spin_orbit_per_eV_per_atom": 0.32, "dimensions_of_bonding": 3, "is_polar": false, "nearest_neighbours_Å": {"Zn–Zn": 2.45, "Au–Zn": 2.59, "Mg–Au": 2.78}, "neighbours": {"Mg1": "4 Au at 2.79 Å, 6 Zn (4 at 2.90 and 2 at 3.08 Å) and 2 Mg at 3.06 Å", "Mg2": "3 Au (1 at 2.78 and 2 at 2.96 Å), 7 Zn at 3.00 to 3.08 Å and 4 Mg (1 at 3.06, 2 at 3.54 and 1 at 3.60 Å)", "Au": "5 Zn at 2.59 to 2.75 Å and 5 Mg (1 at 2.78, 2 at 2.79 and 2 at 2.96 Å)", "Zn1": "3 Zn (1 at 2.56 and 2 at 2.72 Å), 3 Au (2 at 2.61 and 1 at 2.70 Å) and 4 Mg (2 at 3.00, 1 at 3.07 and 1 at 3.08 Å)", "Zn2": "2 Zn at 2.45 and 2.56 Å, 2 Au at 2.59 and 2.75 Å and 6 Mg (2 at 2.90, 2 at 3.01 and 2 at 3.08 Å)"}, "shortest_distances_of_other_pairs_Å": {"Au–Au": 3.61}, "lowest_mixture_of_other_formulas": [{"formula": "Mg2AuZn3", "space_group": "R-3m", "share_of_atoms": 0.667, "formation_energy_eV_per_atom": -0.299, "structure_is_by_analogy": true}, {"formula": "MgAuZn", "space_group": "Cmcm", "share_of_atoms": 0.333, "formation_energy_eV_per_atom": -0.421, "structure_is_from": "Alexandria"}], "energy_above_that_mixture_meV_per_atom": 67}, "notes_on_the_results": {"notes": ["No lower state came from starting with parallel spins."]}, "run_times": {"relaxation_and_ground_state": ["The learned potential PET-MAD, first guess at the structure, which DFT may not use (9 atoms): 13 s on 4 vCPUs (AMD EPYC).", "Our DFT code, r²SCAN single point, 2 runs (9 atoms): 9 s (225 k-points, light settings) and 17 s (72 k-points, spin-polarised) on 4 vCPUs (AMD EPYC).", "Our DFT code, r²SCAN single point, 3 runs (9 atoms): from 9 s to 10 s (both of those: 225 k-points, spin-polarised, light settings) on 16 vCPUs (AMD EPYC), summing to 29 s.", "Our DFT code, r²SCAN relaxation (9 atoms, 243 k-points, 6 steps): 13 s on 16 vCPUs (AMD EPYC).", "Our DFT code, r²SCAN single point with band energies (9 atoms, 315 k-points, bands at 400 k-points): 12 s on 16 vCPUs (AMD EPYC).", "Our DFT code, r²SCAN single point with density of states (9 atoms, 135 k-points, 1,080-point k-mesh for the density of states): 10 s on 16 vCPUs (AMD EPYC).", "Our DFT code, r²SCAN+SOC single point with density of states (9 atoms, 135 k-points, 1,080-point k-mesh for the density of states): 34 s on 16 vCPUs (AMD EPYC).", "Together these used 29 vCPU-minutes."]}}